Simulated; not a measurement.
{"formula": "Ag2HgSnTeSe3", "space_group": "Cm", "property": "electronic permittivity and Born charges", "method": {"name": "HSE06 perturbation theory, with the ions held, on the structure from r²SCAN+rVV10", "program": "dft", "known_error": "In our tests of HSE06 on 19 crystals without moments, the electronic permittivity was typically 2% from the measured one, and at worst 35% too low."}, "notes": ["HSE06, or a U, can also open a gap in a crystal that is really a metal, and an insulator's response then doesn't apply to it.", "The structure's stability wasn't tested in HSE06.", "The remaining notes are on the crystal's structure and ground state.", "The ground state's two gaps alone don't show whether spin–orbit coupling has inverted the bands.", "r²SCAN+rVV10 puts Cu's and Ag's filled d levels too high, so such a compound's gap is typically 0.6 to 1.1 eV too narrow, and can close."], "caution": "Some of these results are doubtful; see the notes after them.", "values": {"electronic_permittivity": null, "refractive_index": null, "principal_refractive_indices": null, "birefringence": null, "reflectance_below_the_gap": null, "electronic_polarisability_Å3_per_formula_unit": null, "electronic_permittivity_tensor": null, "born_charges_e": null}, "structure": {"cell": {"a": 8.707, "b": 8.533, "c": 7.527, "beta": 124.39}, "sites": [["Ag", "4b", 0, 0.227, 0], ["Hg", "2a", 0.4573, 0, 0.4825], ["Sn", "2a", 0.9608, 0, 0.482], ["Te", "2a", 0.3457, 0, 0.7621], ["Se", "2a", 0.8391, 0, 0.7203], ["Se", "4b", 0.3599, 0.2592, 0.2341]], "relaxed_in": "r²SCAN+rVV10", "starting_structure": "a calculated one from the Open Quantum Materials Database"}, "ground_state": {"method": "r²SCAN+rVV10", "program": "dft", "energy_above_hull_meV_per_atom": 33, "magnetic_order": "none"}, "notes_on_the_results": {"notes": ["The numbers that follow are only as calculated, and are too unsure to count as results. The response to a field didn't converge with the k-points of our usual mesh, and no finer one was run. In HSE06 the least direct gap is under 0.3 eV, which is too small for us to rely on the response to a field.", "Electronic permittivity ε∞, with the ions held: 9.02 along b, and from 8.49 to 8.63 in the plane of a and c, with a mean of 8.71. Well below the gap and above the vibrations, the mean gives a refractive index of 2.951, and the birefringence is 0.090.", "Born charges in e, as means over directions: Ag +1.36, Hg +2.98 (principal values +2.31, +3.21 and +3.43), Sn +2.84 (principal values +2.41, +3.04 and +3.08), Te −1.65 (principal values −2.41, −1.58 and −0.97), Se1 −2.25 (principal values −3.32, −2.04 and −1.39), Se2 −2.32 (principal values −3.46, −1.96 and −1.55).", "The crystal has no gap in r²SCAN+rVV10, and a separate run found one of 0.28 eV in HSE06. Band gap in HSE06, with spin–orbit coupling: 0.22 eV, against 0.28 eV without it.", "Where the gap without exact exchange is narrow or closed, as it is here, HSE06's electronic permittivity can be far off."]}, "run_times": {"this_property": ["HSE06 single point (8 atoms, 32 k-points): 29 s on 16 vCPUs (AMD EPYC).", "HSE06 DFPT permittivity and Born charges with their ground state (8 atoms, 32 k-points): 18 min on 16 vCPUs (AMD EPYC).", "Together these used 4.8 vCPU-hours."]}}